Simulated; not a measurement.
{"formula": "Pd4Cu4Zn", "space_group": "I4/mmm", "property": "optical response and colour of a metal", "method": {"name": "r²SCAN", "program": "dft", "known_error": "In our tests on 21 metals, its reflectance near 633 nm missed the measured one by 4 percentage points in the median, but by 19 to 28 in copper, TiN and AuAl₂, and in an earlier test by 38 in VN."}, "notes": ["The spectrum is that of independent particles, without local fields or spin–orbit coupling. The free electrons' damping isn't calculated, but taken as 0.1 eV. The transitions between bands are smeared by 0.1 eV, and their lifetimes, which would smooth peaks and dips, are left out.", "A reflectance is a flat surface's at normal incidence, and the colour is that of its mirror reflection in daylight. They and ε are means over polarisations. The film is free-standing and has that mean ε, and the sunlight is AM1.5G. The sphere is far smaller than the wavelength, and a value for a range is a mean over photon energy.", "r²SCAN puts the filled d bands of Cu too high, so any transitions from them begin too low, in a true metal by some tenths of an eV.", "The lowest plasmon is taken as the first energy at which ε₁ rises through zero with an ε₂ under 2, or under 5 if that zero is sharp."], "structure": {"cell": {"a": 7.838, "c": 3.875}, "sites": [["Pd", "8i", 0.3206, 0, 0], ["Cu", "8h", 0.3353, 0.3353, 0], ["Zn", "2a", 0, 0, 0]], "relaxed_in": "r²SCAN", "starting_structure": "a calculated one from the Alexandria database"}, "values": {"unscreened_plasma_energy_of_free_electrons_eV": 6.47, "least_unscreened_plasma_energy_over_polarisations_eV": 6.28, "polarisation_of_plasmon_and_onset": "none, as they are those of the mean ε", "lowest_plasmon_eV": null, "interband_onset_eV": null, "reflectance_percent": {"450 nm": 53, "550 nm": 60, "633 nm": 64, "650 nm": 64}, "permittivity_at_633_nm": {"ε1": -9.4, "ε2": 17}, "interband_ε2": {"0.5 eV": 33, "0.75 eV": 23, "1 eV": 25, "1.25 eV": 23, "1.5 eV": 21, "2 eV": 16, "3 eV": 10, "5 eV": 5.5}, "plasmonic_quality_−ε1/ε2_at_633_nm": 0.57, "colour_CIELAB": {"L*": 82, "a*": 1, "b*": 7, "C*": 7}, "sunlight_absorbed_by_an_opaque_piece_percent": 33, "daylight_through_a_10_nm_film_percent": 30, "width_of_hyperbolic_range_eV": 0.0, "absorption_of_a_small_sphere_in_water_um2_per_um3": {"400 to 700 nm": 21, "700 to 1350 nm": 5.0}, "mean_interband_ε2_from_800_to_2500_nm": 24}, "ground_state": {"method": "r²SCAN", "program": "dft", "energy_above_hull_meV_per_atom": 56, "magnetic_order": "none"}, "notes_on_the_results": {"notes": ["The free electrons' plasma energy is 6.47 eV (6.6 across c and 6.3 along c). The mean ε₁ first rises through zero at 7.41 eV, but with an ε₂ of 2.7 that is too damped to count as a plasmon. With such a loss a zero counts only if its width is under a fifth of its energy, and this one's width is 4.22 eV. The mean ε has no plasmon up to 24 eV.", "The mean ε₂ of the transitions between bands is already over 1 at 0.3 eV, the lowest energy that is looked at, so no onset is given.", "The absorption of a small sphere of it in water has no strong, clear peak between 0.5 and 5 eV, but rises to 79 μm² per μm³ by 5 eV. The sphere's plasmon needs ε₁ near −3.5 and a small ε₂.", "From 7.34 eV to 7.42 eV, ε₁ is negative for one polarisation and positive for another. But to count as hyperbolic it has to be larger in size than ε₂ in both, and no such range is 0.05 eV wide. Within that stretch it comes nearest at 7.40 eV, where ε is −0.03 + 2.5i across c and 0.05 + 3.0i along c."]}, "run_times": {"this_property": ["r²SCAN single point with independent-particle optics (9 atoms, 648 k-points, 140 bands, k·p interpolation between the k-points): 2.4 min on 4 vCPUs (Intel Xeon)."]}}